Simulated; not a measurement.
{"formula": "BaSbAsO6", "space_group": "P312", "property": "second-order optical susceptibility", "method": {"name": "r²SCAN perturbation theory to third order, for the electrons at low frequency with the ions held", "program": "The DFT code, with our own scripts for the figures over directions", "known_error": "In our tests on 17 crystals with gaps over 1.5 eV in r²SCAN, a main entry was typically 15% from the one measured with infrared light and at worst 3 times it, in NaNO₂, and small entries were far rougher."}, "notes": ["The response has local fields but no excitons, and keeps r²SCAN's own gap, which is about 3.9 eV on its k-mesh, though a mesh can miss the band edges.", "d is half of χ⁽²⁾, in Voigt's notation with x along a and z along c. Symmetry, and Kleinman's at low frequency, gives the entries that aren't listed, and all change sign in the inverted crystal.", "A powder's d is Kurtz and Perry's root mean square over orientations, which ignores phase matching. The largest d is a size, without its sign.", "Miller's ratio is the powder's d over the cube of the mean linear susceptibility.", "A direction in square brackets is a lattice vector's.", "The values leave out spin–orbit coupling.", "The remaining notes are on the crystal's structure and ground state.", "The gap in r²SCAN is typically 20 to 30% too narrow, by our tests."], "values": {"powder_d_pm_per_V": 0.81, "largest_d_with_pump_and_harmonic_polarised_alike_pm_per_V": 1.18, "light_polarised_for_that_d": "along [1 −1 0]", "d_pm_per_V": {"d22": 1.18}, "refractive_indices_for_light_polarised": {"across c": 1.855, "along c": 1.727}, "miller_ratio_pm_per_V": 0.068}, "structure": {"cell": {"a": 5.118, "c": 5.831}, "sites": [["Ba", "1a", 0, 0, 0], ["Sb", "1d", "1/3", "2/3", 0.5], ["As", "1f", "2/3", "1/3", 0.5], ["O", "6l", 0.3955, 0.0203, 0.3153]], "relaxed_in": "r²SCAN", "starting_structure": "a calculated one from the Alexandria database"}, "ground_state": {"method": "r²SCAN", "program": "dft", "energy_above_hull_meV_per_atom": 17, "magnetic_order": "none"}, "run_times": {"this_property": ["r²SCAN DFPT Raman tensors and χ⁽²⁾ with their ground state (9 atoms, 3×3×3 k-mesh, 4×4×4 k-mesh for the density and further k-points of its own for the field's response): 58 s on 16 vCPUs (Intel Xeon)."]}}